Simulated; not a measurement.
{"formula": "HfTiMoO6", "space_group": "P4_2nm", "property": "phonon spectrum", "method": {"name": "harmonic phonons by finite displacements in r²SCAN+U", "program": "Our DFT code for the forces and phonopy 4.13 for the interpolation, with our own scripts for the force constants and sums", "known_error": "In our tests of r²SCAN, 11 of 136 crystals with a measured structure had an imaginary mode, and in 7 crystals whose lowest mode was at 20i to 73i cm⁻¹, VASP's lay within 9 cm⁻¹ of it."}, "notes": ["The force constants are from frozen waves at 8 distinct wavevectors, on a superlattice that is at least 9 Å across.", "Its magnetic state has less symmetry than its space group, as has any distortion that comes with it, which can split modes, and where it makes two kinds of one named point, the softer is listed.", "The LO–TO splitting is from Born charges and ε∞ found by perturbation theory in our DFT code with PBEsol+U, on the crystal as relaxed in PBEsol+U, with a U of 4.38 eV on Mo, so the longitudinal modes and the highest frequency are less sure than the rest.", "The zone's boundary is listed only where a wave doubles the cell.", "The dispersion's lines are in the reciprocal axes of the conventional cell, and run from Γ up to the wave that doubles the primitive cell. A point with * is interpolated, which is least sure for the lowest branches, and can make a real mode imaginary. At ζ = 0 the longitudinal modes have their shift for that direction. On a superlattice under 10 Å across, a low mode with * can be off by half or more, as one was in our test of HfVGe. The moments make some equivalent directions unlike. Each line is only one of those, and its indices don't say which.", "A negative frequency is an imaginary one.", "The values leave out spin–orbit coupling.", "The remaining notes are on the crystal's structure and ground state.", "The gap in r²SCAN+U may be too narrow, but a U on Mo or W can also open a gap in a crystal that is really a metal.", "r²SCAN+U can choose the wrong magnetic order, or give one to a crystal that really has none."], "caution": "Some of these results are doubtful; see the notes after them.", "structure": {"cell": {"a": 4.709, "c": 9.355}, "sites": [["Hf", "2a", 0, 0, 0], ["Ti", "2a", 0, 0, 0.3373], ["Mo", "2a", 0, 0, 0.6691], ["O", "4c", 0.1905, 0.1905, 0.4957], ["O", "4c", 0.1978, 0.1978, 0.1741], ["O", "4c", 0.2056, 0.2056, 0.8325]], "relaxed_in": "r²SCAN+U (U = 1.4 eV on Ti and 2.7 eV on Mo)", "starting_structure": "a calculated one from the Alexandria database"}, "values": {"has_imaginary_modes": null, "most_imaginary_frequency_cm-1": null, "most_imaginary_at": null, "highest_frequency_cm-1": null, "optical_frequencies_at_gamma_cm-1": null, "frequencies_at_zone_boundary_cm-1": null, "dispersion_cm-1": null, "density_of_states": null, "mean_frequency_cm-1": null, "zero_point_energy_meV_per_atom": null, "vibrational_entropy_J_per_K_mol_atoms": null, "isochoric_heat_capacity_J_per_K_mol_atoms": null}, "ground_state": {"method": "r²SCAN+U", "program": "our DFT code", "energy_above_hull_meV_per_atom": 57, "magnetic_order": "antiferromagnetic"}, "notes_on_the_results": {"notes": ["There are imaginary modes at 8 of the 8 wavevectors that were calculated. The lowest calculated mode is 1254i cm⁻¹ at Γ. It has 89% of its kinetic energy on O and 10% on Ti. O moves furthest. So the crystal, as calculated, would distort at 0 K. But the noise in the force constants is put at 1.54 eV/Å², far above the usual. With a Hubbard U that can mean that the slightest shifts rearrange the electrons, so that the forces aren't proportional to them. The size of that frequency then means little.", "The optical frequencies at Γ are without the shift of the longitudinal modes, which takes none above the highest.", "The sums over the modes don't count as values, since they need every mode to be real. With every imaginary mode, which is 4.9% of all, taken as a real one of the same size, the sums over the zone give a mean frequency of 383 cm⁻¹, a zero-point energy of 71.3 meV per atom, and at 298 K an entropy of 18.1 and a heat capacity of 18.5 J/(K·mol of atoms). The lowest gap in the spectrum runs from 608 to 657 cm⁻¹.", "With a Hubbard U, so large an imaginary mode, beside unusually noisy force constants, probably means that the electrons' calculated state is itself unstable, or nearly so, to an order of charges or orbitals that its cell or symmetry leaves out. It then doesn't show that the real crystal distorts. So none of its frequencies counts as a value.", "The forces are those of its calculated antiferromagnetic order at 0 K."]}, "run_times": {"this_property": ["Our DFT code, r²SCAN+U single point, 245 runs (spin-polarised): from 77 s (36 atoms, 64 k-points) to 14 min (72 atoms, 32 k-points) on 16 vCPUs, summing to 24 h.", "Our DFT code, PBEsol+U single point, 4 runs (36 atoms, 24 k-points, spin-polarised): 43 to 64 s each on 4 vCPUs (Intel Xeon), summing to 3.5 min.", "Our DFT code, PBEsol+U single point (36 atoms, 90 k-points, spin-polarised): 33 s on 16 vCPUs (AMD EPYC).", "Our DFT code, PBEsol+U search for the lowest filling of the orbitals (36 atoms, 12 k-points, spin-polarised, light settings): 3.8 min on 16 vCPUs (Intel Xeon).", "Our DFT code, PBEsol+U search for the lowest filling of the orbitals (36 atoms, 6 k-points, spin-polarised, light settings): 2.7 min on 4 vCPUs (Intel Xeon).", "Our DFT code, PBEsol+U relaxation, 2 runs (36 atoms, 24 k-points, spin-polarised): 24 s (3 steps) and 76 s (13 steps) on 16 vCPUs (Intel Xeon).", "Our DFT code, PBEsol+U single point with band energies, 2 runs (36 atoms, 90 k-points, spin-polarised): 41 s (bands at 36 k-points) and 2.1 min (bands at 67 k-points) on 16 vCPUs.", "Our DFT code, PBEsol+U DFPT permittivity and Born charges with their ground state (36 atoms, 60 k-points, further k-points of its own for the field's response, spin-polarised): 8.7 min on 16 vCPUs (Intel Xeon).", "phonopy, phonon spectrum and thermal properties from given force constants (18 atoms): 5 s on 4 vCPUs (AMD EPYC).", "phonopy, phonon density of states from given force constants (18 atoms): 2 s on 4 vCPUs (AMD EPYC).", "phonopy, phonon dispersion from given force constants (18 atoms): 2 s on 4 vCPUs (AMD EPYC).", "Together these used 389 vCPU-hours."]}}